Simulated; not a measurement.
{"formula": "Sr3Co4Ge4", "space_group": "I-43m", "property": "altermagnetism and spin splitting", "method": {"name": "r²SCAN", "program": "dft", "known_error": "Its classing of a given order agreed with a second analysis for all 137 antiferromagnets in our tests, so it is as sure as the calculated order and structure."}, "notes": ["The remaining notes are on the crystal's structure and ground state.", "r²SCAN puts the magnetic metals Cr, Fe and Co too low in energy beside many of their compounds, so one that has been made can seem unstable, most of all where that element is among its competing phases.", "r²SCAN can give a metal moments that are too large, or that the real one lacks, and can choose the wrong order."], "structure": {"cell": {"a": 7.496}, "sites": [["Sr", "6b", 0, 0.5, 0.5], ["Co", "8c", 0.1299, 0.1299, 0.1299], ["Ge", "8c", 0.3127, 0.3127, 0.3127]], "relaxed_in": "r²SCAN", "starting_structure": "a calculated one from the Alexandria database"}, "values": {"is_altermagnet": false, "largest_spin_moment_within_a_sphere_μB": 1.34, "best_other_order_less_best_altermagnet_meV_per_magnetic_atom": -68}, "ground_state": {"method": "r²SCAN", "program": "dft", "energy_above_hull_meV_per_atom": 84, "magnetic_order": "antiferromagnetic"}, "notes_on_the_results": {"notes": ["In the calculated order, spins are parallel out to 2.75 Å, and opposed in all of the Co–Co pairs at 4.53 Å and in none at 5.88 Å. The real crystal's pattern can be another.", "It isn't an altermagnet, since a translation takes one spin's atoms to the other's, which makes the two spins' bands the same at every k-point. Of the orders that were searched, the best altermagnet lies 68 meV per Co higher. That compares the best order of each sort on the structure and k-points of the search's rougher runs, and so leaves out what each gains by relaxing."]}}